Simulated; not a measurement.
{"formula": "Ba6Pt2In", "space_group": "C2/m", "property": "orbital make-up of the electronic states", "method": {"name": "r²SCAN, with Löwdin's projections of the states", "program": "our DFT code", "known_error": "In our tests on 61 crystals, our DFT code and VASP agreed within 0.05 eV on a centre and 1 point on a share nine times in ten, but another choice of orbitals often changes a share by 10 to 60% of itself, and typically moves a centre by 0.1 eV, or by 0.3 for an early metal's d and 0.7 for a metal's p."}, "notes": ["Our DFT code projects the states on free atoms' orbitals, made orthogonal by Löwdin's method, and our own script averages over energy, so counts and shares are approximate.", "The values leave out spin–orbit coupling."], "caution": "Some of these results are doubtful; see the notes after them.", "values": {"filled_shells": null, "shares_at_the_fermi_level_percent": null}, "structure": {"cell": {"a": 15.499, "b": 11.88, "c": 15.49, "beta": 93.07}, "sites": [["Ba", "4i", 0.0113, 0, 0.1899], ["Ba", "4i", 0.1903, 0, 0.0187], ["Ba", "4i", 0.3084, 0, 0.4846], ["Ba", "4i", 0.4772, 0, 0.3088], ["Ba", "8j", 0.088, 0.3394, 0.0894], ["Ba", "8j", 0.0889, 0.1588, 0.588], ["Ba", "8j", 0.1505, 0.244, 0.3484], ["Ba", "8j", 0.1573, 0.2675, 0.8445], ["Pt", "4g", 0, 0.124, 0], ["Pt", "4h", 0, 0.3743, 0.5], ["Pt", "4i", 0.0994, 0, 0.4004], ["Pt", "4i", 0.4107, 0, 0.0889], ["In", "4i", 0.2376, 0, 0.2585], ["In", "4i", 0.2478, 0, 0.7506]], "relaxed_in": "r²SCAN", "starting_structure": "a calculated one from the Alexandria database"}, "ground_state": {"method": "r²SCAN", "program": "our DFT code", "energy_above_hull_meV_per_atom": 51, "magnetic_order": "ferromagnetic"}, "notes_on_the_results": {"notes": ["A run for this analysis departs from the ground state's: a moment differs by 0.65 μB. So one of the two isn't converged, or they are in different states. For that reason its figures, which follow, don't count as the crystal's values. Filled states per atom, of the shells that this analysis covers, with their centre, and in brackets their mean energies around the 10% and the 90% mark: Ba 5p, 6.0 electrons at −14.26 eV (−14.64 to −13.95); Pt 5d, 9.5 electrons at −2.81 eV (−3.22 to −2.24); In 5s, 1.7 electrons at −4.91 eV (−5.41 to −2.85); In 5p, 3.3 electrons at −0.75 eV (−3.51 to −0.15). Energies are from the Fermi level, and states are counted down to −12 eV, or −17 for Ba 5p, In 5s and In 5p. A shell may have gaps between its marks, and a little weight in a distant band can pull either one far out.", "A run for this analysis departs from the ground state's: a moment differs by 0.65 μB. So one of the two isn't converged, or they are in different states. For that reason its figures, which follow, don't count as the crystal's values. States at the Fermi level, per eV and per atom of each element: Ba 5d 0.721, Pt 5d 0.108, In 5s 0.011 and In 5p 0.964. So the states there are 66% Ba 5d, 3% Pt 5d, 15% In 5p and 15% in other orbitals. The d shell of Ba is wide enough to take in part of its neighbours' states, so its share can be too high. All the states, of both spins, per eV and atom: 0.724 at the Fermi level. Below it they average 0.862 over 0.3 eV and 0.666 over 1.5 eV, and above it 0.793 and 0.995. Within 1.5 eV of the Fermi level, and averaged over about 0.1 eV, that density is highest (1.35) at +1.20 eV. Unaveraged, it is under 0.002, as in a gap or a very light band, from about −1.68 to −1.48 eV.", "The remaining notes are on the crystal's structure and ground state.", "The crystal's relaxation began in space group Immm with 18 atoms in the primitive cell, and didn't keep that symmetry.", "DFT often gives a metal weak moments that the real one lacks, so this one's may not be real."]}, "run_times": {"this_property": ["Our DFT code, r²SCAN single point with density of states, 4 runs (36 atoms, 48 k-points, 245-point k-mesh for the density of states, spin-polarised): 19 to 48 min each on 16 vCPUs, summing to 2.2 h.", "Our DFT code, r²SCAN single point with density of states, 4 runs (36 atoms, 144 k-points, 245-point k-mesh for the density of states, spin-polarised): 43 to 59 min each on 32 vCPUs (Intel Xeon), summing to 3.4 h.", "Together these used 143 vCPU-hours.", "Of these, the runs added for the analysis of the shells (methods run: r²SCAN) used 78 vCPU-hours.", "Of these, the runs added for the analysis of the Fermi level (methods run: r²SCAN) used 66 vCPU-hours.", "A calculation may also rest on runs that weren't added for it."]}}